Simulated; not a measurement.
{"material": "MgSe₀.₈₁₂₅Te₀.₁₈₇₅/AlAs₀.₆₈₇₅Sb₀.₃₁₂₅ on InP(110)", "family": "junctions between semiconductors of different families", "design": {"substrate": "InP", "face": "110", "first": "MgSe0.8125Te0.1875", "second": "AlAs0.6875Sb0.3125"}, "junction": "MgSe₀.₈₁₂₅Te₀.₁₈₇₅/AlAs₀.₆₈₇₅Sb₀.₃₁₂₅ on InP(110)", "substrate": "InP", "face": "110", "method": "VASP. Each layer is strained to the substrate's lattice and relaxed in r²SCAN+rVV10. Its band edges are HSE06's, plus the shift that spin–orbit coupling gives the valence edge in r²SCAN. A superlattice of the two, relaxed in r²SCAN, lines them up. An alloy's conduction edge is the centre of its lowest unfolded valley. Its valence edge comes from the centre of its cell's three top levels, split again by the standard three-band formula, with its parents' calculated splitting under this strain and the cell's own strength of spin–orbit coupling.", "check_against_measurements": {"summary": "Against 14 measured junctions between families, the barrier for holes missed by 0.38 eV on average and by up to 0.75. Ten have germanium or its tin alloy as one side, six of them from one laboratory, and all ten steps came out too large in size. Only two join a III–V to a II–VI, and both came out about 0.2 eV too small. The other two, with silicon and copper chloride, came out 0.6 eV too small, and silicon-rich layers were left out of these rules after that was seen. Ten were measured on (001), where the offset depends on the interface's make-up, and all were calculated on (110). Barriers for electrons missed by 0.34 on average, their changes were no better than predicting none, and the gaps weren't scored.", "properties": {"barrier for holes": {"bar": "missed, with values 0.38 eV off on average against a bar of 0.34, though its error in a change is 0.17 where predicting no change has 0.49", "least_change_taken_as_resolved": "0.65 eV"}}, "failed": {"barrier for electrons": "an error in a change of 0.34 eV, against a bar of 0.17 and 0.33 for predicting no change"}}, "limits": "The atoms are at rest and the interfaces abrupt. Each layer is taken as coherent and uniform, whether or not it could be grown so. This method's gaps are mostly too small, by up to about 0.3 eV in cubic III–V compounds, 0.5 in cubic II–VI ones and 0.9 in ZnO, so it can close a narrow gap that is really open. Real interfaces between families mix and dope each other, which is left out. Against the centre of the top levels in cells of 256 atoms, in r²SCAN without spin–orbit coupling, an alloy's valence edge was mostly within 0.04 eV, but up to 0.12 too low in alloys of very unlike anions, whose highest, partly localised level lay up to 0.18 above it. The small cell also mixes the valleys, so the conduction edge can lie 0.3 eV above the cell's lowest level, and is then uncertain by about 0.1.", "definition": "A barrier is the step in energy that a carrier meets in passing from the first layer into the second, as the mean of the superlattice's two interfaces. For electrons it is the second layer's conduction edge less the first's, and for holes the first layer's valence edge less the second's.", "barriers_eV": {"HSE06": {"electrons": 0.002, "holes": -1.392}, "HSE06 with spin–orbit coupling": {"electrons": 0.002, "holes": -1.37}}, "alignment_as_calculated": "of type II, with electrons in the first layer and holes in the second, whose edges lie 1.58 eV apart, though its smaller barrier is near enough to zero for the method's error to change the type", "first_layer": {"material": "MgSe0.8125Te0.1875", "cell": "one special quasirandom structure of 32 atoms", "unstrained_a_by_Vegards_law_A": 6.031, "mean_strain_in_plane_percent": -2.42, "strain_along_growth_axis_percent": 2.25, "mean_tensile_stress_in_plane_GPa": -1.8, "mean_bond_lengths_A": {"Mg–Se": 2.56, "Mg–Te": 2.732}, "band_gap_eV": {"HSE06": 3.084, "HSE06 with spin–orbit coupling": 2.955}, "HSE06_valleys_above_conduction_edge_eV": {"Γ": [0.0], "X": [0.55, 0.55, 0.43], "Δ": [0.72, 0.72, 0.62], "L": [1.58, 1.58, 1.33, 1.33]}, "splitting_of_top_two_valence_bands_from_its_parents_under_this_strain_eV": 0.143, "small_cells_own_highest_level_above_the_valence_edge_eV": 0.253, "structure_before_relaxing": {"cell_A": [[8.323, 0.0, 0.0], [0.0, 11.77, 0.0], [0.0, 0.0, 8.655]], "symbols": ["Mg", "Se", "Mg", "Se", "Mg", "Se", "Mg", "Se", "Mg", "Se", "Mg", "Se", "Mg", "Se", "Mg", "Te", "Mg", "Se", "Mg", "Se", "Mg", "Se", "Mg", "Te", "Mg", "Se", "Mg", "Se", "Mg", "Se", "Mg", "Te"], "positions_A": [[0.0, 0.0, 1.082], [0.0, 1.471, 3.246], [2.081, 2.942, 3.246], [2.081, 4.414, 1.082], [0.0, 0.0, 5.41], [0.0, 1.471, 7.574], [2.081, 2.942, 7.574], [2.081, 4.414, 5.41], [0.0, 5.885, 1.082], [0.0, 7.356, 3.246], [2.081, 8.828, 3.246], [2.081, 10.299, 1.082], [0.0, 5.885, 5.41], [0.0, 7.356, 7.574], [2.081, 8.828, 7.574], [2.081, 10.299, 5.41], [4.161, 0.0, 1.082], [4.161, 1.471, 3.246], [6.242, 2.942, 3.246], [6.242, 4.414, 1.082], [4.161, 0.0, 5.41], [4.161, 1.471, 7.574], [6.242, 2.942, 7.574], [6.242, 4.414, 5.41], [4.161, 5.885, 1.082], [4.161, 7.356, 3.246], [6.242, 8.828, 3.246], [6.242, 10.299, 1.082], [4.161, 5.885, 5.41], [4.161, 7.356, 7.574], [6.242, 8.828, 7.574], [6.242, 10.299, 5.41]]}, "structure_after_relaxing": {"cell_A": [[8.323, 0.0, 0.0], [0.0, 11.77, 0.0], [0.0, 0.0, 8.721]], "symbols": ["Mg", "Se", "Mg", "Se", "Mg", "Se", "Mg", "Se", "Mg", "Se", "Mg", "Se", "Mg", "Se", "Mg", "Te", "Mg", "Se", "Mg", "Se", "Mg", "Se", "Mg", "Te", "Mg", "Se", "Mg", "Se", "Mg", "Se", "Mg", "Te"], "positions_A": [[0.006, -0.017, 1.088], [0.03, 1.478, 3.191], [2.08, 3.007, 3.217], [2.081, 4.401, 1.07], [0.0, 0.257, 5.45], [0.031, 1.478, 7.708], [2.081, 3.008, 7.638], [2.081, 4.363, 5.431], [0.002, 5.865, 1.089], [0.011, 7.292, 3.223], [2.081, 8.781, 3.159], [2.081, 10.273, 1.097], [0.112, 5.982, 5.449], [0.01, 7.29, 7.676], [2.081, 8.773, 7.764], [2.08, 10.271, 5.462], [4.155, -0.016, 1.089], [4.131, 1.478, 3.191], [6.242, 2.896, 3.155], [6.242, 4.406, 1.107], [4.16, 0.257, 5.45], [4.131, 1.479, 7.708], [6.242, 2.895, 7.787], [6.243, 4.36, 5.468], [4.16, 5.865, 1.089], [4.15, 7.292, 3.223], [6.242, 8.771, 3.164], [6.242, 10.273, 1.089], [4.051, 5.981, 5.448], [4.152, 7.29, 7.676], [6.242, 8.77, 7.737], [6.241, 10.282, 5.45]]}}, "second_layer": {"material": "AlAs0.6875Sb0.3125", "cell": "one special quasirandom structure of 32 atoms", "unstrained_a_by_Vegards_law_A": 5.821, "mean_strain_in_plane_percent": 1.1, "strain_along_growth_axis_percent": -0.59, "mean_tensile_stress_in_plane_GPa": 1.6, "mean_bond_lengths_A": {"Al–As": 2.491, "Al–Sb": 2.636}, "band_gap_eV": {"HSE06": 1.693, "HSE06 with spin–orbit coupling": 1.586}, "HSE06_valleys_above_conduction_edge_eV": {"X": [0.0, 0.0, 0.0], "Δ": [0.1, 0.1, 0.1], "Γ": [0.37], "L": [0.39, 0.39, 0.51, 0.54]}, "splitting_of_top_two_valence_bands_from_its_parents_under_this_strain_eV": 0.093, "small_cells_own_highest_level_above_the_valence_edge_eV": 0.05, "structure_before_relaxing": {"cell_A": [[8.323, 0.0, 0.0], [0.0, 11.77, 0.0], [0.0, 0.0, 8.178]], "symbols": ["Al", "As", "Al", "As", "Al", "Sb", "Al", "As", "Al", "As", "Al", "As", "Al", "As", "Al", "Sb", "Al", "As", "Al", "As", "Al", "As", "Al", "As", "Al", "As", "Al", "Sb", "Al", "Sb", "Al", "Sb"], "positions_A": [[0.0, 0.0, 1.022], [0.0, 1.471, 3.067], [2.081, 2.942, 3.067], [2.081, 4.414, 1.022], [0.0, 0.0, 5.111], [0.0, 1.471, 7.156], [2.081, 2.942, 7.156], [2.081, 4.414, 5.111], [0.0, 5.885, 1.022], [0.0, 7.356, 3.067], [2.081, 8.828, 3.067], [2.081, 10.299, 1.022], [0.0, 5.885, 5.111], [0.0, 7.356, 7.156], [2.081, 8.828, 7.156], [2.081, 10.299, 5.111], [4.161, 0.0, 1.022], [4.161, 1.471, 3.067], [6.242, 2.942, 3.067], [6.242, 4.414, 1.022], [4.161, 0.0, 5.111], [4.161, 1.471, 7.156], [6.242, 2.942, 7.156], [6.242, 4.414, 5.111], [4.161, 5.885, 1.022], [4.161, 7.356, 3.067], [6.242, 8.828, 3.067], [6.242, 10.299, 1.022], [4.161, 5.885, 5.111], [4.161, 7.356, 7.156], [6.242, 8.828, 7.156], [6.242, 10.299, 5.111]]}, "structure_after_relaxing": {"cell_A": [[8.323, 0.0, 0.0], [0.0, 11.77, 0.0], [0.0, 0.0, 8.184]], "symbols": ["Al", "As", "Al", "As", "Al", "Sb", "Al", "As", "Al", "As", "Al", "As", "Al", "As", "Al", "Sb", "Al", "As", "Al", "As", "Al", "As", "Al", "As", "Al", "As", "Al", "Sb", "Al", "Sb", "Al", "Sb"], "positions_A": [[0.1, 0.012, 1.142], [0.016, 1.582, 3.035], [2.074, 2.97, 3.065], [2.079, 4.42, 1.054], [-0.001, 0.112, 4.982], [0.01, 1.552, 7.179], [2.168, 3.067, 7.161], [2.08, 4.417, 5.08], [0.003, 5.825, 1.033], [0.019, 7.273, 3.055], [2.092, 8.711, 2.985], [2.087, 10.303, 1.071], [0.019, 5.843, 5.106], [0.032, 7.263, 7.178], [1.979, 8.822, 7.267], [2.084, 10.306, 5.089], [4.067, 0.083, 1.03], [4.145, 1.565, 3.05], [6.248, 2.953, 3.05], [6.242, 4.423, 1.055], [4.154, 0.178, 5.117], [4.141, 1.569, 7.186], [6.146, 3.047, 7.177], [6.242, 4.418, 5.082], [4.159, 5.767, 1.125], [4.137, 7.273, 3.051], [6.227, 8.613, 3.062], [6.239, 10.306, 1.059], [4.146, 5.787, 5.005], [4.145, 7.292, 7.171], [6.362, 8.724, 7.162], [6.232, 10.305, 5.075]]}}, "superlattice_before_relaxing": {"cell_A": [[8.323, 0.0, 0.0], [0.0, 11.77, 0.0], [0.0, 0.0, 33.81]], "symbols": ["Mg", "Se", "Mg", "Se", "Mg", "Se", "Mg", "Se", "Mg", "Se", "Mg", "Se", "Mg", "Se", "Mg", "Te", "Mg", "Se", "Mg", "Se", "Mg", "Se", "Mg", "Te", "Mg", "Se", "Mg", "Se", "Mg", "Se", "Mg", "Te", "Mg", "Se", "Mg", "Se", "Mg", "Se", "Mg", "Se", "Mg", "Se", "Mg", "Se", "Mg", "Se", "Mg", "Te", "Mg", "Se", "Mg", "Se", "Mg", "Se", "Mg", "Te", "Mg", "Se", "Mg", "Se", "Mg", "Se", "Mg", "Te", "Al", "As", "Al", "As", "Al", "Sb", "Al", "As", "Al", "As", "Al", "As", "Al", "As", "Al", "Sb", "Al", "As", "Al", "As", "Al", "As", "Al", "As", "Al", "As", "Al", "Sb", "Al", "Sb", "Al", "Sb", "Al", "As", "Al", "As", "Al", "Sb", "Al", "As", "Al", "As", "Al", "As", "Al", "As", "Al", "Sb", "Al", "As", "Al", "As", "Al", "As", "Al", "As", "Al", "As", "Al", "Sb", "Al", "Sb", "Al", "Sb"], "positions_A": [[0.006, 11.753, 1.088], [0.03, 1.478, 3.191], [2.08, 3.007, 3.217], [2.081, 4.401, 1.07], [0.0, 0.257, 5.45], [0.031, 1.478, 7.708], [2.081, 3.008, 7.638], [2.081, 4.363, 5.431], [0.002, 5.865, 1.089], [0.011, 7.292, 3.223], [2.081, 8.781, 3.159], [2.081, 10.273, 1.097], [0.112, 5.982, 5.449], [0.01, 7.29, 7.676], [2.081, 8.773, 7.764], [2.08, 10.271, 5.462], [4.155, 11.754, 1.089], [4.131, 1.478, 3.191], [6.242, 2.896, 3.155], [6.242, 4.406, 1.107], [4.16, 0.257, 5.45], [4.131, 1.479, 7.708], [6.242, 2.895, 7.787], [6.243, 4.36, 5.468], [4.16, 5.865, 1.089], [4.15, 7.292, 3.223], [6.242, 8.771, 3.164], [6.242, 10.273, 1.089], [4.051, 5.981, 5.448], [4.152, 7.29, 7.676], [6.242, 8.77, 7.737], [6.241, 10.282, 5.45], [0.006, 11.753, 9.81], [0.03, 1.478, 11.912], [2.08, 3.007, 11.939], [2.081, 4.401, 9.792], [0.0, 0.257, 14.172], [0.031, 1.478, 16.429], [2.081, 3.008, 16.359], [2.081, 4.363, 14.152], [0.002, 5.865, 9.81], [0.011, 7.292, 11.944], [2.081, 8.781, 11.88], [2.081, 10.273, 9.818], [0.112, 5.982, 14.17], [0.01, 7.29, 16.398], [2.081, 8.773, 16.486], [2.08, 10.271, 14.183], [4.155, 11.754, 9.81], [4.131, 1.478, 11.912], [6.242, 2.896, 11.877], [6.242, 4.406, 9.828], [4.16, 0.257, 14.172], [4.131, 1.479, 16.429], [6.242, 2.895, 16.509], [6.243, 4.36, 14.19], [4.16, 5.865, 9.81], [4.15, 7.292, 11.944], [6.242, 8.771, 11.886], [6.242, 10.273, 9.81], [4.051, 5.981, 14.17], [4.152, 7.29, 16.398], [6.242, 8.77, 16.459], [6.241, 10.282, 14.171], [0.1, 0.012, 18.585], [0.016, 1.582, 20.478], [2.074, 2.97, 20.508], [2.079, 4.42, 18.497], [8.321, 0.112, 22.425], [0.01, 1.552, 24.622], [2.168, 3.067, 24.604], [2.08, 4.417, 22.523], [0.003, 5.825, 18.476], [0.019, 7.273, 20.498], [2.092, 8.711, 20.428], [2.087, 10.303, 18.514], [0.019, 5.843, 22.549], [0.032, 7.263, 24.621], [1.979, 8.822, 24.71], [2.084, 10.306, 22.532], [4.067, 0.083, 18.473], [4.145, 1.565, 20.493], [6.248, 2.953, 20.493], [6.242, 4.423, 18.498], [4.154, 0.178, 22.559], [4.141, 1.569, 24.628], [6.146, 3.047, 24.62], [6.242, 4.418, 22.525], [4.159, 5.767, 18.568], [4.137, 7.273, 20.494], [6.227, 8.613, 20.505], [6.239, 10.306, 18.502], [4.146, 5.787, 22.448], [4.145, 7.292, 24.614], [6.362, 8.724, 24.605], [6.232, 10.305, 22.518], [0.1, 0.012, 26.768], [0.016, 1.582, 28.662], [2.074, 2.97, 28.692], [2.079, 4.42, 26.681], [8.321, 0.112, 30.609], [0.01, 1.552, 32.805], [2.168, 3.067, 32.787], [2.08, 4.417, 30.706], [0.003, 5.825, 26.66], [0.019, 7.273, 28.681], [2.092, 8.711, 28.611], [2.087, 10.303, 26.697], [0.019, 5.843, 30.733], [0.032, 7.263, 32.804], [1.979, 8.822, 32.894], [2.084, 10.306, 30.715], [4.067, 0.083, 26.657], [4.145, 1.565, 28.676], [6.248, 2.953, 28.677], [6.242, 4.423, 26.682], [4.154, 0.178, 30.743], [4.141, 1.569, 32.812], [6.146, 3.047, 32.803], [6.242, 4.418, 30.709], [4.159, 5.767, 26.752], [4.137, 7.273, 28.677], [6.227, 8.613, 28.689], [6.239, 10.306, 26.686], [4.146, 5.787, 30.631], [4.145, 7.292, 32.797], [6.362, 8.724, 32.789], [6.232, 10.305, 30.702]]}, "superlattice_after_relaxing": {"cell_A": [[8.323, 0.0, 0.0], [0.0, 11.77, 0.0], [0.0, 0.0, 33.81]], "symbols": ["Mg", "Se", "Mg", "Se", "Mg", "Se", "Mg", "Se", "Mg", "Se", "Mg", "Se", "Mg", "Se", "Mg", "Te", "Mg", "Se", "Mg", "Se", "Mg", "Se", "Mg", "Te", "Mg", "Se", "Mg", "Se", "Mg", "Se", "Mg", "Te", "Mg", "Se", "Mg", "Se", "Mg", "Se", "Mg", "Se", "Mg", "Se", "Mg", "Se", "Mg", "Se", "Mg", "Te", "Mg", "Se", "Mg", "Se", "Mg", "Se", "Mg", "Te", "Mg", "Se", "Mg", "Se", "Mg", "Se", "Mg", "Te", "Al", "As", "Al", "As", "Al", "Sb", "Al", "As", "Al", "As", "Al", "As", "Al", "As", "Al", "Sb", "Al", "As", "Al", "As", "Al", "As", "Al", "As", "Al", "As", "Al", "Sb", "Al", "Sb", "Al", "Sb", "Al", "As", "Al", "As", "Al", "Sb", "Al", "As", "Al", "As", "Al", "As", "Al", "As", "Al", "Sb", "Al", "As", "Al", "As", "Al", "As", "Al", "As", "Al", "As", "Al", "Sb", "Al", "Sb", "Al", "Sb"], "positions_A": [[0.008, 11.662, 1.187], [0.034, 1.346, 3.295], [2.084, 2.858, 3.241], [2.074, 4.276, 1.074], [-0.002, 0.095, 5.519], [0.026, 1.346, 7.745], [2.081, 2.864, 7.647], [2.078, 4.23, 5.447], [0.009, 5.821, 1.007], [0.021, 7.135, 3.219], [2.083, 8.632, 3.128], [2.091, 10.163, 1.06], [0.1, 5.848, 5.454], [0.014, 7.141, 7.689], [2.078, 8.643, 7.753], [2.082, 10.121, 5.438], [4.158, 11.756, 0.956], [4.133, 1.33, 3.175], [6.247, 2.743, 3.076], [6.25, 4.293, 1.019], [4.163, 0.107, 5.44], [4.131, 1.334, 7.7], [6.237, 2.764, 7.752], [6.241, 4.207, 5.413], [4.156, 5.738, 1.225], [4.14, 7.152, 3.338], [6.241, 8.586, 3.17], [6.235, 10.159, 1.124], [4.059, 5.836, 5.529], [4.147, 7.151, 7.729], [6.244, 8.616, 7.731], [6.241, 10.124, 5.442], [0.013, 11.626, 9.84], [0.027, 1.334, 11.949], [2.081, 2.853, 11.96], [2.08, 4.238, 9.808], [0.004, 0.093, 14.198], [0.055, 1.415, 16.431], [2.08, 3.02, 16.421], [2.078, 4.24, 14.137], [0.01, 5.71, 9.821], [0.012, 7.142, 11.952], [2.08, 8.637, 11.868], [2.08, 10.136, 9.814], [0.106, 5.845, 14.189], [0.054, 7.152, 16.456], [2.084, 8.766, 16.572], [2.083, 10.112, 14.18], [4.146, 11.633, 9.823], [4.134, 1.328, 11.953], [6.24, 2.758, 11.874], [6.241, 4.254, 9.815], [4.157, 0.104, 14.225], [4.108, 1.418, 16.482], [6.246, 2.858, 16.61], [6.243, 4.212, 14.201], [4.151, 5.705, 9.838], [4.148, 7.146, 11.952], [6.242, 8.612, 11.82], [6.241, 10.148, 9.78], [4.055, 5.835, 14.168], [4.107, 7.148, 16.413], [6.24, 8.59, 16.355], [6.239, 10.128, 14.088], [0.097, 0.109, 18.532], [0.009, 1.728, 20.401], [2.079, 3.117, 20.517], [2.081, 4.531, 18.511], [8.32, 0.254, 22.365], [0.008, 1.688, 24.58], [2.167, 3.209, 24.605], [2.081, 4.564, 22.528], [0.009, 5.867, 18.578], [0.019, 7.43, 20.497], [2.085, 8.872, 20.433], [2.082, 10.442, 18.528], [0.019, 5.993, 22.546], [0.031, 7.411, 24.615], [1.978, 8.966, 24.715], [2.083, 10.451, 22.543], [4.068, 0.108, 18.598], [4.152, 1.712, 20.506], [6.243, 3.118, 20.526], [6.241, 4.552, 18.542], [4.157, 0.317, 22.563], [4.142, 1.713, 24.622], [6.147, 3.19, 24.623], [6.241, 4.571, 22.547], [4.151, 5.865, 18.521], [4.14, 7.431, 20.409], [6.234, 8.783, 20.462], [6.242, 10.405, 18.398], [4.146, 5.943, 22.395], [4.145, 7.437, 24.58], [6.362, 8.873, 24.614], [6.234, 10.441, 22.51], [0.1, 0.154, 26.743], [0.019, 1.718, 28.645], [2.072, 3.121, 28.696], [2.077, 4.565, 26.681], [8.322, 0.251, 30.601], [-0.007, 1.611, 32.836], [2.163, 3.079, 32.709], [2.072, 4.567, 30.727], [0.002, 5.972, 26.647], [0.021, 7.418, 28.662], [2.095, 8.853, 28.615], [2.087, 10.445, 26.7], [0.008, 6.006, 30.714], [-0.003, 7.406, 32.77], [1.987, 8.831, 32.801], [2.091, 10.451, 30.72], [4.066, 0.224, 26.642], [4.143, 1.713, 28.645], [6.251, 3.092, 28.658], [6.244, 4.569, 26.675], [4.158, 0.327, 30.698], [4.166, 1.674, 32.756], [6.159, 3.095, 32.666], [6.248, 4.571, 30.676], [4.16, 5.914, 26.73], [4.136, 7.407, 28.67], [6.225, 8.752, 28.734], [6.236, 10.444, 26.715], [4.152, 5.935, 30.642], [4.168, 7.372, 32.847], [6.339, 8.851, 32.852], [6.23, 10.449, 30.766]]}, "run_times": ["r²SCAN+rVV10 relaxation of a strained layer in VASP, 2 runs (32 atoms): 1,669 to 3,630 s each on 16 vCPUs (AMD EPYC, Intel Xeon).", "r²SCAN and HSE06 levels of a strained layer in VASP, 2 runs (32 atoms): 722 to 1,929 s each on 16 vCPUs (AMD EPYC, Intel Xeon).", "r²SCAN levels of a strained layer, without and with spin–orbit coupling, in VASP, 2 runs (32 atoms): 308 to 725 s each on 16 vCPUs (AMD EPYC).", "r²SCAN relaxation of the superlattice in VASP (128 atoms): 1,630 s on 60 vCPUs (Intel Xeon)."]}